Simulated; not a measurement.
{"formula": "YFe2P2", "space_group": "I4/mmm", "property": "relaxed structure and formation energy", "method": {"name": "r²SCAN", "program": "dft", "known_error": "On magnetic metals in our tests, it missed measured formation enthalpies by 0.08 eV per atom and volumes by 2% on average. Its competing phases and elements may have used any of our builds. Put on one zero, their energies agreed within 0.13 meV per atom in nine of ten, but about one magnetic run in fifty ended in another state."}, "notes": ["A learned potential took the relaxation's first steps, and DFT finished it. No distortion of lower symmetry was looked for, except any that an order of spins or orbitals brings, so the crystal may be unstable against one.", "The hull is built from a list of measured and predicted phases of these elements, in the same method. Most of those were relaxed by a learned potential and then loosely by DFT, which in a few left the potential's cell as it was.", "In our tests the cohesive energies of 22 transition metals missed by 0.4 eV per atom on average, and a compound carries its elements' errors in proportion.", "The states at the Fermi level are averaged over about 0.1 eV.", "Our list of phases has no other structure of this formula, so none was compared.", "r²SCAN puts the magnetic metals Cr, Fe and Co too low in energy beside many of their compounds, so one that has been made can seem unstable, most of all where that element is among its competing phases. In our tests, the formation energies of CoSb, Co₂P, Zr₂Co, HfCo₂, FeGe, FeSi and Cr₃Si lay about 0.1 to 0.2 eV per atom above measured ones, but those of Pt's alloys with Cr or Fe (CrPt₃, FePt, FePt₃ and Fe₃Pt) lay about as far below.", "In square sheets of Fe in tetrahedra, r²SCAN gives moments that are too large, and often a gap. Real crystals with such sheets are mostly metals, with smaller moments or, as in FeSe and LiFeAs, no magnetic order.", "r²SCAN can give a metal moments that are too large, or that the real one lacks, and can choose the wrong order."], "structure": {"cell": {"a": 3.815, "c": 9.559}, "sites": [["Y", "2a", 0, 0, 0], ["Fe", "4d", 0, 0.5, 0.25], ["P", "4e", 0, 0, 0.3658]], "relaxed_in": "r²SCAN", "before_relaxation": {"source": "a calculated one, made by putting other elements into a structure from the Materials Project or the Crystallography Open Database and relaxing it with the learned potential PET-OMat", "space_group": "I4/mmm", "cell": {"a": 3.816, "c": 9.556}, "sites": [["Y", "2a", 0, 0, 0], ["Fe", "4d", 0, 0.5, 0.25], ["P", "4e", 0, 0, 0.3665]]}}, "values": {"formation_energy_eV_per_atom": -0.892, "energy_above_hull_meV_per_atom": 53, "cohesive_energy_eV_per_atom": 4.94, "band_gap_eV": 0.0, "states_at_fermi_level_per_eV_per_atom": 0.36, "unenhanced_sommerfeld_coefficient_mJ_per_K2_per_mol_of_atoms": 0.84, "density_g_per_cm3": 6.27, "volume_Å3_per_atom": 13.91, "magnetic_order": "antiferromagnetic", "kind_of_order_is_decided_in_this_method": true, "net_moment_μB_per_formula_unit": 0.0, "dimensions_of_bonding": 3, "is_polar": false, "nearest_neighbours_Å": {"Fe–P": 2.21, "Y–P": 2.99}, "neighbours": {"Y": "8 P at 2.99 Å and 8 Fe at 3.06 Å [distorted YP₈ cube; 2 more P at 3.50 Å]", "Fe": "4 P at 2.21 Å, 4 Fe at 2.70 Å and 4 Y at 3.06 Å [FeP₄ tetrahedron, angles 105 to 120°]", "P": "4 Fe at 2.21 Å, 1 P at 2.57 Å and 4 Y at 2.99 Å"}, "shortest_distances_of_other_pairs_Å": {"Y–Y": 3.82}, "lowest_mixture_of_other_formulas": [{"formula": "Fe3P", "space_group": "I-4", "share_of_atoms": 0.4, "formation_energy_eV_per_atom": -0.264, "structure_is_from": "the Materials Project"}, {"formula": "YP", "space_group": "Fm-3m", "share_of_atoms": 0.4, "formation_energy_eV_per_atom": -1.872, "structure_is_from": "the Materials Project"}, {"formula": "FeP", "space_group": "Pnma", "share_of_atoms": 0.2, "formation_energy_eV_per_atom": -0.45, "structure_is_from": "the Materials Project"}], "energy_above_that_mixture_meV_per_atom": 53}, "notes_on_the_results": {"notes": ["Through its 8 P, Y shares faces with 4 Y, edges with 4 Y and 8 Fe, and corners with 16 Fe. Through its 4 P, Fe shares edges with 4 Y and 4 Fe, and corners with 8 Y and 4 Fe (Fe–P–Fe 120°).", "The formation energy is relative to hcp Y (ferromagnetic in r²SCAN, unlike the real metal; the moments lower that metal by about 40 meV per Y atom), ferromagnetic bcc Fe and black P (measured enthalpies usually start from red P or else from white P, which lies higher).", "The relaxed crystal is itself among the listed phases, one built by analogy with a form of CeFe₂P₂."]}, "run_times": {"relaxation_and_ground_state": ["r²SCAN single point, 17 runs: from 3 s (5 atoms, 784 k-points, light settings) to 29 s (10 atoms, 288 k-points, spin-polarised, light settings) on 4 vCPUs, summing to 3.5 min.", "r²SCAN single point, 8 runs (spin-polarised): from 9 s (10 atoms, 400 k-points, light settings) to 39 s (20 atoms, 256 k-points, light settings) on 16 vCPUs (AMD EPYC), summing to 2.3 min.", "r²SCAN relaxation, 2 runs (5 atoms, 6 steps): 5 s (576 k-points) and 5 s (512 k-points) on 4 vCPUs (AMD EPYC).", "r²SCAN relaxation, 4 runs (10 atoms, spin-polarised): from 7 s (294 k-points, 3 steps) to 16 s (256 k-points, 7 steps) on 16 vCPUs (AMD EPYC), summing to 46 s.", "r²SCAN single point with band energies (10 atoms, 648 k-points, bands at 160 k-points, spin-polarised): 16 s on 16 vCPUs (AMD EPYC).", "Together these used 69 vCPU-minutes."]}}